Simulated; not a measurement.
{"formula": "RhPdGaAl", "space_group": "P4mm", "property": "optical response and colour of a metal", "method": {"name": "r²SCAN", "program": "dft", "known_error": "In our tests on 21 metals, its reflectance near 633 nm missed the measured one by 4 percentage points in the median, but by 19 to 28 in copper, TiN and AuAl₂, and in an earlier test by 38 in VN."}, "notes": ["The spectrum is that of independent particles, without local fields or spin–orbit coupling. The free electrons' damping isn't calculated, but taken as 0.1 eV. The transitions between bands are smeared by 0.1 eV, and their lifetimes, which would smooth peaks and dips, are left out.", "A reflectance is a flat surface's at normal incidence, and the colour is that of its mirror reflection in daylight. They and ε are means over polarisations. The film is free-standing and has that mean ε, and the sunlight is AM1.5G. The sphere is far smaller than the wavelength, and a value for a range is a mean over photon energy. The dip is the lowest clear local minimum from 390 to 750 nm, and its place is only rough.", "The lowest plasmon is taken as the first energy at which ε₁ rises through zero with an ε₂ under 2, or under 5 if that zero is sharp. The strongest peak of energy loss can lie far higher. Over 8 eV ε₁ often grazes zero, so the plasmon can be many eV wide, and another zero could have counted. Its energy hasn't been tested against measurement."], "structure": {"cell": {"a": 2.917, "c": 6.527}, "sites": [["Rh", "1a", 0, 0, 0], ["Pd", "1a", 0, 0, 0.4894], ["Ga", "1b", 0.5, 0.5, 0.7545], ["Al", "1b", 0.5, 0.5, 0.2354]], "relaxed_in": "r²SCAN", "starting_structure": "a calculated one from the Alexandria database"}, "values": {"unscreened_plasma_energy_of_free_electrons_eV": 6.08, "least_unscreened_plasma_energy_over_polarisations_eV": 5.32, "polarisation_of_plasmon_and_onset": "along c", "lowest_plasmon_eV": 19.01, "interband_onset_eV": null, "reflectance_percent": {"450 nm": 35, "550 nm": 44, "633 nm": 51, "650 nm": 53}, "permittivity_at_633_nm": {"ε1": -2.9, "ε2": 8.9}, "dip_in_reflectance": {"wavelength_nm": 450, "reflectance_percent": 35}, "interband_ε2": {"0.5 eV": 47, "0.75 eV": 27, "1 eV": 17, "1.25 eV": 13, "1.5 eV": 9.5, "2 eV": 8.4, "3 eV": 10, "5 eV": 6.4}, "plasmonic_quality_−ε1/ε2_at_633_nm": 0.32, "colour_CIELAB": {"L*": 73, "a*": 3, "b*": 10, "C*": 11}, "sunlight_absorbed_by_an_opaque_piece_percent": 40, "daylight_through_a_10_nm_film_percent": 45, "width_of_hyperbolic_range_eV": 0.0, "absorption_of_a_small_sphere_in_water_um2_per_um3": {"400 to 700 nm": 22, "700 to 1350 nm": 7.7}, "mean_interband_ε2_from_800_to_2500_nm": 20}, "ground_state": {"method": "r²SCAN", "program": "dft", "energy_above_hull_meV_per_atom": 95, "magnetic_order": "none"}, "notes_on_the_results": {"notes": ["The free electrons' plasma energy is 6.08 eV (5.3 across c and 7.4 along c). The plasmon is given for light polarised along c, where the crystal conducts best. That polarisation's ε₁ first rises through zero at 2.63 eV, but with an ε₂ of 6.6 that is too damped to count as a plasmon. The lowest zero that is sharp, or has little loss, is the plasmon at 19.01 eV.", "Up to 8 eV, the mean ε₂ of the transitions between bands has local peaks of 10 at 3.2 eV and 8.7 at 6.5 eV. For light polarised along c, the ε₂ of the transitions between bands is already over 1 at 0.3 eV, the lowest energy that is looked at, so no onset is given. A clear window, in which it stays under 1 just above the plasmon, is looked for only where the plasmon lies under 5 eV.", "At 633 nm, by axis, ε is 0.69 + 9.9i across c and −10 + 6.9i along c. Depending on the polarisation, it reflects 41% across c and 73% along c, a contrast of 32 points.", "Between 0.5 and 5 eV, a small sphere of it in water absorbs with its most prominent peak at 2.40 eV, where its cross-section for each volume is 27 μm² per μm³ and ε is −3.0 + 6.1i for the polarisation that absorbs most. By 5 eV that cross-section has risen further, to 48. The sphere's plasmon needs ε₁ near −3.5 and a small ε₂.", "From 1.87 eV to 2.62 eV, ε₁ is negative for one polarisation and positive for another, and that is the widest of several such stretches. But to count as hyperbolic it has to be larger in size than ε₂ in both, and no such range is 0.05 eV wide. Within that stretch it comes nearest at 2.47 eV, where ε is 2.8 + 9.3i across c and −1.9 + 6.2i along c."]}, "run_times": {"this_property": ["r²SCAN single point with independent-particle optics (4 atoms, 1,024 k-points, 54 bands, k·p interpolation between the k-points): 62 s on 4 vCPUs (Intel Xeon)."]}}